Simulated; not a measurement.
{"property": "capture of carriers at a defect's level", "host": "4H-SiC", "formula": "SiC", "space_group": "P6_3mc", "defect": "Cl on a site of C next to a vacancy of Si", "symbol": "Cl_C–v_Si", "level": "(+2/+1)", "lies_on": "the hexagonal site of Si and the quasi-cubic site of C", "series": ["Capture at the levels of Cl_C–v_Si in 4H-SiC", "Capture at the (+2/+1) level of Cl_C in 4H-SiC, alone and with a neighbouring defect", "Capture at the (+2/+1) level of v_Si in 4H-SiC, alone and with a neighbouring defect"], "method": "Every value is calculated by DFT, and not measured, in our plane-wave PAW DFT code. Each is under its method's name: the screened hybrid HSE06; DD-r²SCAN, which is r²SCAN with a share of 1/ε∞ = 0.151 of unscreened exact exchange; the middle-range hybrid HISS; or plain r²SCAN, whose gap is too narrow. The cell has 160 sites, on r²SCAN's lattice, with a shifted 2×2×2 k-mesh and smooth cutoffs centred on 390 eV (HSE06, DD-r²SCAN, HISS and r²SCAN). Each charge's start came from a search of many sites, shapes and spins in r²SCAN and HSE06, on an earlier build. HSE06 relaxed those starts. To find two states that a downhill path joins, one charge's structure is then given the other charge and relaxed. Each method relaxed both states at those spins, and followed each along the line through the minima, with closed shells kept unpolarised. Lower electronic states were searched for at both minima's structures, and not at the other points. The points take a looser SCF tolerance than the default, which moved a test's energy by under 0.2 meV. Where the carrier leaves its orbital on the defect, the difference of the two curves is extended as a straight line. Levels have Kumagai and Oba's correction (Phys. Rev. B 89, 195205), and count from that method's own band edges. The ions beyond the cell are added, as a second vibration that a point charge displaces, to the relaxation energies, Huang–Rhys factors, light, barriers and cross-sections. Cross-sections follow Alkauskas, Yan and Van de Walle (Phys. Rev. B 90, 075202), on each method's anharmonic curves. All take HSE06's electron–phonon coupling with the bands within 26 meV of the edge, uncorrected for the cell's charge, and a point charge's Sommerfeld factor at HSE06's harmonic mean mass. That analysis is by our own code. There is no spin–orbit coupling, dispersion term, vibrational entropy or narrowing of the gap by vibrations.", "lab_check": {"result": "This kind missed most of the marks that were set before it was compared with measurements. Only its levels passed. The figures are HSE06's, mostly for Si, Ge and GaN, and no gate oxide or silicon nitride was checked.", "levels": "Passed in HSE06 and DD-r²SCAN, and missed in the other two. 55 of 57 were found, and missed by 0.13 eV on average (10% of the gap), and by up to 0.67. DD-r²SCAN's missed by 0.13, HISS's by 0.18 and r²SCAN's by 0.28. Differences within a host missed by 0.14 eV, which is 90% of their mean size, though those over 0.2 eV had the right sign in 93% of pairs. The only three in oxides (Ga₂O₃ and ZnO) were all about 0.4 eV too shallow (34 to 71% of their depth). HSE06's gaps of GaN and AlN are 8% too narrow, and the other hybrids' 5 to 16% too wide. Oxides' gaps may be further off.", "relaxation_energies": "Missed. 20 were too large by 0.17 eV on average (53% of the measured mean), as an offset and not a factor, and the other hybrids' were larger still. In GaN about 0.07 eV of that comes from how the measured ones are defined. Changes within a host were good to 28%, and those over 0.1 eV had the right sign in 96% of pairs. Ten phonon energies were 37% too low, largely as they leave out the ions beyond the cell.", "light": "Missed. All 16 energies were too low, by 0.45 eV on average (17%; DD-r²SCAN's missed by 12% and HISS's by 11%) and by up to 1.3 in ZnO, though changes over 0.2 eV within a host all had the right sign. Ten widths in GaN were within 11% on average, but their order was unreliable.", "cross_sections": "Missed badly. 30 of 44 got a value. The 16 that release under three times their relaxation energy were off by a median factor of 10, and by up to 10⁵. The other 14 were off by a median factor of about 6,000, and by up to 10¹⁰ or more, nearly all too low, as were all 7 at attractive centres.", "barriers": "Missed. The cross-sections' own had a value for only 11, which missed by 0.02 eV on average, or as much as their size. Of the 16 classical barriers on the curves, 8 were under 0.1 eV, and the rest were 0.12 to 2.3 eV. So a high barrier or a small cross-section here doesn't show that the real capture is slow."}, "known_error": "A random sample, of 69 levels of 25 defects, was repeated in HSE06 in a cell about twice as large, at one k-point. In gaps over 2 eV the levels moved by 0.3% of the gap on average, the relaxation energies by 1.5% of their mean and the barriers by 5% of theirs. In narrower gaps those were 1.3%, 7% and 27%, the last mostly in a few cases. Cross-sections typically moved under twofold, but at worst by over 10⁵ (in Ge). By the later, fuller set of those repeats, about one in nine distances between the minima, and one in seven Huang–Rhys factors, moved by 10% or more. Searching 26 crossings in all coordinates changed their barriers by about 20% of their mean, and lowered 5 by over 0.1 eV. In a small cell, VASP's HSE06 repeated 172 sums of the two relaxation energies to 0.3% of their mean in the wider gaps, and to 0.5% in the narrower. In one more it ended in another electronic state, and was 55% higher. A barrier that rests on an extended curve is rough. Searching 61 defects again, with three times the random moves, found a lower state at 7 of their 183 stable charges (4%).", "definitions": "Q is the mass-weighted distance along the straight line from the higher charge's minimum (x = 0) to the lower's (x = 1). A charge's relaxation energy is its energy at the other's structure above its own minimum. Its phonon energy is from the cell's curvature along Q about that minimum, and its Huang–Rhys factor counts the phonons in its relaxation. A barrier on the curves is the least classical energy at which the two states meet, with the carrier at its band's edge. Tunnelling or a crossing off the line can make a real activation energy far lower, and a repulsive centre's field adds to it. Marcus's is (released − λ)²/4λ, for the mean relaxation energy λ, where the two are within twofold. A capture is inverted if it releases more than the final charge's relaxation energy. Light's energies are vertical ones, between the level and that band's edge. They're given where they lie in the gap and both charges keep the carrier on the defect, and don't show that it glows. A width is at half height, for a Gaussian. It takes one vibration along the line for all those in the cell, and so is narrower than they would give wherever soft and stiff ones both take part. A cross-section is for direct capture by many phonons alone, into one final structure, and is the coefficient over √(3kT/m), with the density-of-states mass. It leaves out capture through excited or hydrogen-like states, other vibrations, Auger capture and light, so a real one can be far larger. The carrier is taken to be in its band, though many oxides trap holes by themselves. A host's atom between the sites, with an empty site beside it, has sometimes just swung aside by about 1 Å, with its bonds whole. A small v is a vacancy.", "notes_with_values_in_HSE06_unless_they_name_another_method": ["Some of these results are doubtful; see the notes after them."], "band_gap_eV": {"HSE06": 3.14, "DD-r²SCAN": 3.5, "HISS": 3.68, "r²SCAN": 2.61}, "level_above_valence_band_eV": {"HSE06": 0.84, "DD-r²SCAN": 1.07, "HISS": 1.32, "r²SCAN": 0.44}, "distance_between_the_minima_u½Å": {"HSE06": 0.79, "DD-r²SCAN": 0.87, "HISS": 0.95, "r²SCAN": 0.72}, "longest_move_of_an_atom_Å": {"HSE06": 0.08, "DD-r²SCAN": 0.12, "HISS": 0.13, "r²SCAN": 0.07}, "part_of_each_relaxation_energy_from_ions_beyond_the_cell_eV": 0.09, "states": [{"charge": 2, "net_spin_μB": 1, "structure_in_HSE06": "One Cl lies on a 4-fold site of C, with 3 Si at 2.28 to 2.33 Å. A 4-fold site of Si is empty, 1.64 Å from the Cl.", "relaxation_energy_eV": {"HSE06": 0.28, "DD-r²SCAN": 0.36, "HISS": 0.46, "r²SCAN": 0.25}, "phonon_energy_meV": {"HSE06": 51, "DD-r²SCAN": 55, "HISS": 59, "r²SCAN": 52}, "Huang_Rhys_factor": {"HSE06": 4.5, "DD-r²SCAN": 5.6, "HISS": 7.1, "r²SCAN": 3.9}}, {"charge": 1, "net_spin_μB": 2, "structure_in_HSE06": "One Cl lies on a 4-fold site of C, with 3 Si at 2.26 to 2.29 Å. A 4-fold site of Si is empty, 1.68 Å from the Cl.", "relaxation_energy_eV": {"HSE06": 0.27, "DD-r²SCAN": 0.29, "HISS": 0.35, "r²SCAN": 0.25}, "phonon_energy_meV": {"HSE06": 50, "DD-r²SCAN": 50, "HISS": 55, "r²SCAN": 52}, "Huang_Rhys_factor": {"HSE06": 4.5, "DD-r²SCAN": 4.7, "HISS": 5.5, "r²SCAN": 3.9}}], "electron_capture": {"reaction": "Cl_C–v_Si(+2) + e⁻ → Cl_C–v_Si(+1)", "centre": "attractive", "energy_released_eV": {"HSE06": 2.3, "DD-r²SCAN": 2.44, "HISS": 2.36, "r²SCAN": 2.17}, "barrier_on_the_curves_eV": {"HSE06": "over 2.5", "DD-r²SCAN": "over 2.5", "HISS": "not found, as the level stops moving", "r²SCAN": "over 2.5"}, "Marcus's_barrier_eV": {"HSE06": "over 2.5", "DD-r²SCAN": "over 2.5", "HISS": 2.35, "r²SCAN": "over 2.5"}, "emitted_light_eV": {"HSE06": 2.02, "DD-r²SCAN": 2.15, "HISS": 2.01, "r²SCAN": 1.92}, "its_width_at_0_K_eV": {"HSE06": 0.33, "DD-r²SCAN": 0.31, "HISS": 0.31, "r²SCAN": 0.33}, "absorbed_light_that_frees_the_carrier_eV": {"HSE06": 2.57, "DD-r²SCAN": 2.79, "HISS": 2.82, "r²SCAN": 2.42}, "doubts_on_the_cross_section": "In HSE06 the capture releases over three times its relaxation energy, where one vibration gives far too little, and other routes usually take over. The coupling is that of one of several orbitals of nearly the same energy, so the carrier's own may differ. An attractive centre often captures much faster through its hydrogen-like states.", "direct_multiphonon_cross_section_at_300_K_cm²": {"HSE06": "under 1e-24", "DD-r²SCAN": "under 1e-24", "r²SCAN": "under 1e-24"}, "in_HSE06": {"coupling_eV_per_u½Å": 0.0087, "coupling_taken_at": "Cl_C–v_Si(+1)", "Sommerfeld_factor_at_300_K": 19.0}}, "hole_capture": {"reaction": "Cl_C–v_Si(+1) + h⁺ → Cl_C–v_Si(+2)", "centre": "repulsive", "energy_released_eV": {"HSE06": 0.84, "DD-r²SCAN": 1.07, "HISS": 1.32, "r²SCAN": 0.44}, "barrier_on_the_curves_eV": {"r²SCAN": 0.03}, "Marcus's_barrier_eV": {"HSE06": 0.29, "DD-r²SCAN": 0.43, "HISS": 0.51, "r²SCAN": 0.03}, "emitted_light_eV": {"HSE06": 0.57, "DD-r²SCAN": 0.71, "HISS": 0.86, "r²SCAN": 0.18}, "its_width_at_0_K_eV": {"HSE06": 0.33, "DD-r²SCAN": 0.38, "HISS": 0.43}, "absorbed_light_that_frees_the_carrier_eV": {"HSE06": 1.12, "DD-r²SCAN": 1.36, "HISS": 1.67, "r²SCAN": 0.69}, "doubts_on_the_cross_section": "In HSE06 the capture releases over three times its relaxation energy, where one vibration gives far too little, and other routes usually take over.", "direct_multiphonon_cross_section_at_300_K_cm²": {"HSE06": 1.8e-19, "DD-r²SCAN": 7.5e-20, "HISS": 2.9e-20, "r²SCAN": 5.6e-18}, "its_range_among_the_hybrids_in_decades": 0.8, "in_HSE06": {"coupling_eV_per_u½Å": 0.035, "coupling_taken_at": "Cl_C–v_Si(+2)", "Sommerfeld_factor_at_300_K": 0.0028, "coefficient_at_300_K_cm³_per_s": 1.6e-12, "cross_section_cm²": {"150 K": 2.1e-20, "450 K": 6.3e-19}, "its_activation_energy_near_300_K_eV": 0.08}}, "agreement_between_methods": {"the_level_lies": {"in the gap's lower half": "HSE06, DD-r²SCAN, HISS and r²SCAN"}, "the_lower_barrier_on_the_curves_is": {"the hole's": "HSE06, DD-r²SCAN and r²SCAN"}, "the_electron's_capture_is": {"inverted": "HSE06, DD-r²SCAN, HISS and r²SCAN"}, "the_hole's_capture_is": {"inverted": "HSE06, DD-r²SCAN, HISS and r²SCAN"}, "range_of_λ_among_the_hybrids_as_percent_of_its_mean": 39}, "atoms_in_HSE06": {"bonds_and_near_distances_that_change_most_Å_from_+2_to_+1": ["C3–C2 3.461 → 3.324", "C1–C2 3.433 → 3.329", "C1–C3 3.435 → 3.340", "Si3–Cl1 2.327 → 2.290", "Si5–C2 1.852 → 1.828", "Si2–Cl1 2.284 → 2.262", "Si4–C3 1.850 → 1.830", "Si7–C3 1.849 → 1.832", "Si6–C2 1.847 → 1.830"], "shortest_distances_between_a_vacancy's_neighbours_Å": ["C–Cl 3.05 → 3.03 (3.08 in the perfect crystal)", "C–Cl 3.05 → 3.04 (3.08 in the perfect crystal)", "C–Cl 3.09 → 3.06 (3.09 in the perfect crystal)", "C–C 3.43 → 3.33 (3.09 in the perfect crystal)", "C–C 3.44 → 3.34 (3.08 in the perfect crystal)", "C–C 3.46 → 3.32 (3.09 in the perfect crystal)"], "columns": "atom | place at x = 0, in Å from the defect's middle | move to x = 1, in Å | moments at x = 0 and 1, in μB | Bader charges likewise", "nearest_atoms": ["Cl1 | -0.67 0.38 -0.29 | -0.03 0.02 -0.02 | 0.03 0.03 | -0.85 -0.87", "C1 | 2.38 0.61 -0.41 | -0.04 -0.02 0.02 | -0.55 0.45 | -2.23 -2.38", "C2 | 0.66 -0.37 2.40 | 0.00 -0.01 -0.08 | 0.58 0.39 | -2.23 -2.43", "C3 | 0.66 -2.37 -0.43 | 0.00 0.06 0.04 | 0.57 0.42 | -2.24 -2.40", "Si1 | -2.64 -0.53 0.39 | 0.01 0.00 0.00 | 0.00 0.00 | 2.83 2.83", "Si2 | -0.86 2.55 0.39 | 0.00 0.00 0.00 | 0.01 0.01 | 2.83 2.83", "Si3 | -0.86 0.50 -2.60 | 0.00 0.00 0.01 | 0.00 0.00 | 2.85 2.85", "Si4 | 2.22 -3.05 0.29 | -0.02 0.02 0.00 | 0.05 0.03 | 2.87 2.87", "Si5 | 0.67 -2.18 2.81 | 0.00 0.03 -0.02 | 0.06 0.03 | 2.88 2.88", "Si6 | 2.23 0.52 2.81 | -0.03 -0.02 -0.02 | 0.05 0.03 | 2.88 2.88", "Si7 | -0.89 -3.07 0.30 | 0.03 0.02 0.00 | 0.05 0.04 | 2.87 2.87"]}, "curves_in_HSE06": {"columns": "x | Q in u½Å | the cell's energy in eV above its own minimum, of Cl_C–v_Si(+2) | of Cl_C–v_Si(+1). Brackets mark a point that the curve leaves out, as one charge's electrons are changing their state there or before it, and a dash one that wasn't obtained.", "points": ["-3.68 | -2.90 | 2.597 | 4.001", "-2.70 | -2.13 | 1.399 | 2.522", "-1.77 | -1.40 | 0.601 | 1.422", "-0.86 | -0.68 | 0.141 | 0.642", "0.00 | 0.00 | 0.000 | 0.186", "0.25 | 0.20 | 0.012 | 0.105", "0.50 | 0.39 | 0.047 | 0.047", "0.75 | 0.59 | 0.106 | 0.012", "1.00 | 0.79 | 0.188 | 0.000", "1.87 | 1.47 | 0.649 | 0.140", "2.80 | 2.20 | 1.437 | 0.599", "3.75 | 2.95 | 2.535 | 1.398", "4.76 | 3.75 | 3.968 | 2.597"]}, "host_crystal": {"primitive_cell_Å": ["3.0779 0.0000 0.0000", "-1.5390 2.6655 0.0000", "0.0000 0.0000 10.0772"], "supercell_matrix": [[0, 4, 0], [2, -1, -1], [-5, -2, 0]], "nearest_image_Å": 12.3, "means_over_directions_in_r²SCAN": {"optical_permittivity": 6.64, "static_permittivity": 10.0, "mean_longitudinal_optical_phonon_meV": 121}, "masses_of_one_band_and_valley_in_HSE06": {"electron": {"density_of_states": 0.35, "harmonic_mean": 0.34}, "hole": {"density_of_states": 1.6, "harmonic_mean": 0.68}}}, "notes_on_the_results": {"notes_with_values_in_HSE06_unless_they_name_another_method": ["In the search for starts Cl_C–v_Si(+2) had another spin within 0.1 eV, so its spin is undecided.", "Cl_C–v_Si(+2) has opposed moments, and may be a broken-symmetry stand-in for its true spin state.", "In the search for starts Cl_C–v_Si(+1) had another spin within 0.1 eV, so its spin is undecided.", "In HISS the level stops moving along the line before it reaches the conduction band. An excited state, which an extended curve may follow, or other motions could still take it there, so this doesn't show that electrons are captured slowly."]}, "run_times": ["HSE06 relaxation and search for lower electronic states in our DFT code, 3 runs (159 atoms): 26 to 35 s each on one H100.", "HSE06 in our DFT code: both charges' relaxations, the points of both curves, and the searches for lower electronic states (159 atoms): 184 s on one H100.", "HSE06 relaxation of the perfect supercell, and band edges in the primitive cell, in our DFT code (160 atoms): 12 s on one H200.", "HSE06 electron–phonon couplings with the band edges in our DFT code (159 atoms): 134 s on one H100.", "DD-r²SCAN in our DFT code: both charges' relaxations, the points of both curves, and the searches for lower electronic states (159 atoms): 249 s on one H100.", "DD-r²SCAN relaxation of the perfect supercell, and band edges in the primitive cell, in our DFT code (160 atoms): 15 s on one H100.", "HISS in our DFT code: both charges' relaxations, the points of both curves, and the searches for lower electronic states (159 atoms): 275 s on one H100.", "HISS relaxation of the perfect supercell, and band edges in the primitive cell, in our DFT code (160 atoms): 33 s on one H200.", "r²SCAN in our DFT code: both charges' relaxations, the points of both curves, and the searches for lower electronic states (159 atoms): 996 s on 32 vCPUs (AMD EPYC 9755).", "r²SCAN relaxation of the perfect supercell, and band edges in the primitive cell, in our DFT code (160 atoms): 17 s on 32 vCPUs (AMD EPYC)."]}